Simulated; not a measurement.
{"formula": "K4Ru2OCl10", "space_group": "I4/mmm", "property": "point defect", "of": {"defect": "K vacancy", "site": ["K", "4c", 0, 0.5, 0]}, "method": {"name": "r²SCAN+rVV10 supercell at one k-point, searched from several starting structures in PBEsol, corrected for its size, and set against HSE06's band edges", "program": "VASP 6.6.1, with our DFT code for the band edges and the permittivity, and pydefect 0.10.1 for the correction"}, "notes": ["Charges from +3 to −1 were calculated, in a supercell of 51 atoms whose images lie 9.8 Å apart. There, at one mean-value k-point, away from Γ, VASP relaxed 17 defect structures with PBEsol, and then, with r²SCAN+rVV10, the best at each charge that the defect held. A relaxation stops, often at its first step in the second functional, once it is predicted to gain under 4 meV more in the first or 8 meV in the second, and that gain is counted. One that runs out of steps may have up to 50 meV left. The size correction (after Kumagai and Oba) uses a static permittivity of 6.5 to 8.0 by axis. Of two sites it is on the one that is lowest at a charge of +1, by 0.21 eV in PBEsol. Its other charges were started only there, and on another site its levels may differ."], "caution": "Some of these results are doubtful; see the notes after them.", "values": {"host_band_gap_eV": 1.56, "stable_charges": null, "transition_levels": [{"charges": "0/-1", "above_valence_band_eV": null, "below_conduction_band_eV": null}], "formation_energy_with_fermi_level_at_valence_band_top_eV": {"+1": 2.43, "0": null, "-1": 2.5}, "formation_energy_with_fermi_level_in_mid_gap_eV": null, "growth_for_these_energies": {"chemical_potentials_from_elements_at_0_K_eV": {"K": -3.4}, "in_equilibrium_with": ["solid KCl from the Materials Project", "solid RuO₂ from the Materials Project", "solid K₃Ru₂Cl₉ (structure by analogy)"]}, "unpaired_electrons": {"0": 1, "-1": 0}}, "structure": {"cell": {"a": 7.055, "c": 16.827}, "sites": [["K", "4c", 0, 0.5, 0], ["K", "4d", 0, 0.5, 0.25], ["Ru", "4e", 0, 0, 0.1059], ["O", "2a", 0, 0, 0], ["Cl", "4e", 0, 0, 0.2436], ["Cl", "16m", 0.2381, 0.2381, 0.114]], "relaxed_in": "r²SCAN+rVV10", "starting_structure": "a calculated one from the Materials Project"}, "ground_state": {"method": "r²SCAN+rVV10", "program": "our DFT code", "energy_above_hull_meV_per_atom": 0, "magnetic_order": "none"}, "notes_on_the_results": {"notes": ["Aligned by the mean electrostatic potential, HSE06's valence-band top lies 0.77 eV below r²SCAN+rVV10's, and its conduction-band bottom 0.08 eV above r²SCAN+rVV10's, whose gap is 0.72 eV with the supercell's settings. Unless it is said below, a deep level stays put while those edges move, so its depth changes by that edge's shift.", "At a charge of 0, with one unpaired electron and 62% of the atoms' spin on four Ru, its 8 nearest Cl (at first 3.15 Å away) move by under 0.05 Å on average, and its 2 nearest O (at first 3.53 Å away) move about 0.05 Å inwards. At a charge of −1, its 8 nearest Cl (at first 3.15 Å away) move about 0.05 Å outwards, and its 2 nearest O (at first 3.53 Å away) move by under 0.05 Å on average.", "By these energies the crystal can't form from Cl₂ and O₂ at 1000 K and 1 bar (−1.20 eV for Cl and −1.10 eV for O), so the growth that needs the least of those gases is taken, whether or not it is the best.", "The following capture's numbers are only for information, and aren't settled, since the energy of one of its two charges isn't. At a charge of −1 the defect can capture a hole from the valence-band top, which frees 0.98 eV. Its luminescence isn't settled, since with the atoms held the charge of 0 came out below its relaxed state, so these numbers are only for information. The relaxation is −0.40 eV within the cell, and −0.31 eV with the correction for its size, which would put the emission's peak at 1.28 eV.", "At a charge of 0 the search missed a lower structure, that of the next charge, so its energy and levels aren't settled. That charge may be the lowest in mid-gap, so the energy there isn't settled. The charge +1 would be stable if its energy weren't taken to move with the valence-band top from r²SCAN to HSE06. In our runs HSE06 gave about two thirds of such defects a positive charge, so any level near that band may be wrong, and +1 may be stable.", "These numbers aren't settled, and are only for information. The charges that came out stable are 0 and −1. With the Fermi level at the valence-band top, the formation energy came out at 1.52 eV at a charge of 0. Counted from the valence-band top, the runs put the level (0/−1) at 0.98 eV. In mid-gap the formation energy came out at 1.52 eV.", "At a charge of +1, where it isn't stable, the last carriers may be the band's own, which only so small a cell holds near the defect.", "The remaining notes are on the crystal's structure and ground state.", "At its size, the gap in r²SCAN+rVV10 is typically 20 to 40% too narrow, by our tests, and can be under half the real one."], "on_the_method": {"known_error": "This sort of defect wasn't checked systematically, but donors' levels deeper than 0.1 eV were 0.4 eV from measured ones on average, and anion vacancies' 0.6 eV; formation energies were 0.5 eV off for Schottky and Frenkel pairs, nearly all in halides, and a like calculation of neutral oxygen vacancies was 0.8 eV off."}}, "run_times": {"this_property": ["Our DFT code, r²SCAN single point, 2 runs (17 atoms): 10 s (32 k-points) and 21 s (147 k-points) on 4 vCPUs (AMD EPYC).", "Our DFT code, r²SCAN single point with band energies (17 atoms, 75 k-points, bands at 36 k-points): 9 s on 16 vCPUs (AMD EPYC).", "Our DFT code, r²SCAN single point with band energies (17 atoms, 75 k-points, bands at 14 k-points): 19 s on 4 vCPUs (AMD EPYC).", "Our DFT code, HSE06 single point with band energies (17 atoms, 32 k-points, bands at 1 k-point): 99 s on 16 vCPUs (AMD EPYC).", "Our DFT code, r²SCAN single point with band energies (17 atoms, 75 k-points, bands at 4 k-points): 17 s on 4 vCPUs (Intel Xeon).", "Our DFT code, r²SCAN DFPT Γ-point phonons, permittivity and Born charges with their ground state (17 atoms, 147 k-points, further k-points of its own for the field's response): 84 s on 16 vCPUs (AMD EPYC).", "pydefect, finite-size charge corrections, 19 runs: 2 to 4 s each on 4 vCPUs (AMD EPYC), summing to 51 s.", "Its runs, timed or not, include those on the perfect crystal, and any on an element, but not those behind its hull of competing phases."]}}